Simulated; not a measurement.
{"conductor": "Ag (fcc)", "boundary": "Σ3 (110) twist boundary", "disorientation_deg": 60.0, "series": ["The resistance of grain boundaries in Ag (fcc): twist on (110)", "The resistance of the Σ3 (110) twist boundary in cubic conductors"], "method": "Landauer transmission at zero bias between two semi-infinite perfect crystals, from plane-wave PAW DFT in our DFT code, in r²SCAN, PBEsol and LAK (the meta-GGA of Lebeda, Aschebrock and Kümmel), all on one structure. The junction's potential comes from a slab of 103 atoms, with about 15 Å or more of each crystal, k-points that span 38 Å or more, a Gaussian smearing of 0.1 eV and no search for lower electronic states. Each crystal's potential comes from a bulk run of its own. The plane waves fade out smoothly around 420 eV in r²SCAN, 330 eV in PBEsol and 570 eV in LAK. The conductance per area, G, is averaged over the electrons' energies at 300 K, with the atoms at rest, and is summed over 1,118 inequivalent k-points in r²SCAN, which the program refined. With G₁ and G₂ the perfect crystals' ballistic conductances, the specific resistance is 1/G − (1/G₁ + 1/G₂)/2, a formula that takes the arriving electrons' directions to be randomised. 1 fΩ m² is 10⁻¹⁵ Ω m². In r²SCAN, PBEsol and LAK we left out the program's second self-consistent run, at 300 K and on refined k-points.", "structure_found_by": "The clean boundary is flat, ordered and at 0 K. 1,506 trials on interatomic potentials, ranked by the learned potential PET-MAD, proposed its forms. r²SCAN relaxed the best in a periodic bicrystal, whose boundaries are about 14 Å apart, and this is the lowest that ended soundly, or the simplest that ties with it. It was then set between two perfect crystals at r²SCAN's lattice, which were held at the offset of that bicrystal's grains, and r²SCAN relaxed the 21 Å between them again, in a slab with about 7 Å or more of each.", "tests": "On 15 ordered grain boundaries in 11 conductors, 25 Å of each crystal in the slab changed the resistance by at most 0.5%. Relaxing a region about 10 Å thicker around each of those boundaries changed its resistance by at most 2%. As a second code, SIESTA with TBtrans repeated 200 of our smaller ordered boundaries in PBEsol, on the same structures and by the same formula. Of those, 95 had a guest, and 183 were drawn at random. It gave no result on 2 more. Our DFT code's whole resistance differed from SIESTA's by a median 1.3%, and by at most 20%.", "lab_check": "This method missed its lab check. As a share of what measured polycrystals show for each boundary crossed, which is itself uncertain by up to twofold, the median resistance of clean coincidence boundaries was about 90% in Al, 20% in Cu and 20% in Ni. Against less certain measurements it was about 50% in Au and 80% in Mo. Aluminium's coherent twin resisted 9 times as much as in its one measurement, in each of two programs. Earlier studies by this method missed too, as real boundaries in bulk metals resisted more than the calculated ones.", "doubts": ["Some of these results are doubtful; see the notes after them."], "results": {"r²SCAN": {"specific_resistance_fOhm_m2": 0.274, "conductance_per_fOhm_m2": 0.7261, "perfect_crystal's_ballistic_conductance_per_fOhm_m2": 0.907, "percent_of_channels_reflected": 19.9, "percent_that_must_reflect_for_want_of_a_channel_at_the_same_wavevector_of_this_cell": 3.0, "program's_estimate_of_the_k_sum's_error_in_the_conductance_percent": 0.5}, "PBEsol": {"specific_resistance_fOhm_m2": 0.3, "conductance_per_fOhm_m2": 0.7109, "perfect_crystal's_ballistic_conductance_per_fOhm_m2": 0.903, "percent_of_channels_reflected": 21.3, "percent_that_must_reflect_for_want_of_a_channel_at_the_same_wavevector_of_this_cell": 3.0, "program's_estimate_of_the_k_sum's_error_in_the_conductance_percent": 0.4}, "LAK": {"specific_resistance_fOhm_m2": 0.26, "conductance_per_fOhm_m2": 0.7338, "perfect_crystal's_ballistic_conductance_per_fOhm_m2": 0.907, "percent_of_channels_reflected": 19.1, "percent_that_must_reflect_for_want_of_a_channel_at_the_same_wavevector_of_this_cell": 2.0, "program's_estimate_of_the_k_sum's_error_in_the_conductance_percent": 0.6}}, "range_across_methods_as_percent_of_their_mean": 14.2, "resistivity_that_one_such_boundary_across_a_line_every_10_nm_would_add_uOhm_cm": {"r²SCAN": 2.74, "PBEsol": 3.0, "LAK": 2.6}, "copper_calculated_likewise": {"boundary": "Σ3 (110) twist boundary", "specific_resistance_fOhm_m2": {"r²SCAN": 0.117, "PBEsol": 0.118, "LAK": 0.121}, "this_boundary's_over_that": {"r²SCAN": 2.3, "PBEsol": 2.5, "LAK": 2.1}}, "the_boundary": {"about": "In r²SCAN, for the clean boundary in the periodic bicrystal. A bond joins atoms within 3.5 Å. An atom is disturbed if its neighbours lie, as a root mean square, over a tenth of the shortest bond from their places in either grain.", "lattice_constants_A": [4.105, 4.105, 4.105], "energy_J_m2": 0.451, "excess_volume_A3_per_A2": 0.37, "repeat's_area_A2": 35.7, "the_boundary's_plane_is": "no mirror or glide plane", "disturbed_atoms_per_nm2": 33.6, "net_bonds_missing_per_nm2": 22.4, "shortest_distances_A": {"bicrystal": {"Ag–Ag": 2.74}, "bulk": {"Ag–Ag": 2.9}}}, "its_electrons": {"method": "r²SCAN", "percent_reflected_at_0.15_eV_below_the_Fermi_level_at_it_and_0.15_eV_above": [18, 20, 22], "least_and_most_Bader_charge_e": {"between_the_crystals": {"Ag": [-0.02, 0.01]}, "in_the_lower_crystal": {"Ag": 0.0}}}, "structure": {"repeat_in_the_plane_A": [[5.0276, 0.0, 0.0], [0.0, 7.1102, 0.0]], "lower_crystal": {"fills_the_heights_below_A": 4.059, "vectors_A": [[-1.6759, -2.3701, 0.0], [3.3518, -2.3701, 0.0], [-0.8379, 2.3701, 1.4514]], "atoms_A": [["Ag", 0.0, 0.0, 7.687]]}, "atoms_between_A": [["Ag", 1.672, 2.372, 4.78], ["Ag", 0.001, -0.003, 4.781], ["Ag", 3.35, 4.74, 4.787], ["Ag", 0.833, 4.739, 6.254], ["Ag", 4.181, 2.371, 6.232], ["Ag", 2.515, -0.004, 6.234], ["Ag", 1.662, 2.371, 7.681], ["Ag", 0.002, -0.007, 7.683], ["Ag", 3.345, 4.738, 7.713], ["Ag", 4.176, 2.368, 9.117], ["Ag", 2.512, -0.005, 9.122], ["Ag", 0.828, 4.736, 9.188], ["Ag", 1.666, 2.396, 10.567], ["Ag", -0.009, 7.073, 10.572], ["Ag", 3.338, 4.736, 10.67], ["Ag", 4.205, 2.344, 11.953], ["Ag", 2.479, 0.014, 11.965], ["Ag", 0.817, 4.738, 12.202], ["Ag", 1.735, 2.312, 13.444], ["Ag", 4.95, 0.062, 13.458], ["Ag", 2.433, 5.835, 14.387], ["Ag", 4.244, 3.584, 14.396], ["Ag", 3.322, 1.159, 15.64], ["Ag", 4.982, 5.882, 15.879], ["Ag", 1.681, 3.551, 15.888], ["Ag", 0.809, 1.162, 17.163], ["Ag", 4.165, 3.501, 17.268], ["Ag", 2.491, 5.935, 17.265], ["Ag", 3.323, 1.164, 18.656], ["Ag", 1.643, 3.532, 18.727], ["Ag", 5.007, 5.905, 18.724], ["Ag", 0.808, 1.164, 20.122], ["Ag", 4.154, 3.531, 20.155], ["Ag", 2.493, 5.908, 20.154], ["Ag", 3.321, 1.165, 21.585], ["Ag", 1.641, 3.532, 21.608], ["Ag", 5.002, 5.908, 21.606], ["Ag", 4.155, 3.534, 23.055], ["Ag", 2.485, 5.906, 23.055], ["Ag", 0.806, 1.165, 23.045], ["Ag", 1.642, 3.535, 24.511], ["Ag", 4.996, 5.907, 24.51], ["Ag", 3.319, 1.166, 24.504]], "upper_crystal": {"fills_the_heights_above_A": 25.232, "vectors_A": [[1.6759, -2.3701, 0.0], [3.3518, 2.3701, 0.0], [-2.5138, 0.0, 1.4514]], "atoms_A": [["Ag", 1.642, 3.536, 21.604]]}}, "notes_on_the_results": {"doubts": ["Few or none of the search's random starts led straight to this form, so a lower one may well exist.", "A lower candidate was set aside, since its grains had distorted to their middles or its relaxation hadn't ended."]}, "run_times": ["r²SCAN relaxation between two leads, in our DFT code (73 atoms): 15 s on one H100.", "r²SCAN transmission in our DFT code (103 atoms): 93 s on one H100.", "PBEsol transmission in our DFT code (103 atoms): 115 s on one H100.", "LAK transmission in our DFT code (103 atoms): 118 s on one H100."]}